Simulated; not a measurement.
{"material": "amorphous Ti₀.₉Nb₀.₁O₂.₀₅ on GaN", "family": "amorphous insulators on GaN and silicon carbide", "design": {"channel": "GaN", "host": "Ti", "guest": "Nb", "share": 0.1, "nitrogen": 0}, "what": "one periodic stack of amorphous Ti₀.₉Nb₀.₁O₂.₀₅ and GaN(0001), with two interfaces", "formula": "Ga120Nb4Ti32H18N120O83", "method": "Quenched from the melt with the learned potential PET-MAD, and partly relaxed in r²SCAN with the channel's inner planes held. The barriers use this stack's line-up, HSE06 edges for the channel, and dielectric-dependent PBE0 edges for the vibrating glass. The channel is two mirrored halves, whose backs are capped with hydrogen and face each other across a gap.", "check_against_measurements": {"summary": "Barriers for holes were compared with 18 photoemission values from three groups, mostly of simple oxides on GaN. A change of insulator within one group's values was 0.63 eV off, against 1.03 eV for predicting no change, but among the metal oxides alone it was hardly better than predicting no change. Barriers for electrons failed the same check (1.6 eV off, no better than no change), and oxynitrides, the interface's own dipole and the other properties are unchecked.", "properties": {"barrier for holes": {"bar": "missed, with an error in a change of 0.63 eV, where 0.5 was allowed and predicting no change gives 1.03", "least_change_taken_as_resolved": "0.65 eV"}}, "failed": {"barrier for electrons": "an error in a change of 1.63 eV, against a bar of 0.50 and 1.60 for predicting no change"}}, "known_limit": "Against 12 measured cases on GaN and SiC, ten of this method's conduction edges were within about 0.8 eV, as often high as low. MgO's was about 3 eV too low, and that of an oxide of Al and Ti 1.5 eV too high. So a change in the barrier for electrons between insulators was no better than predicting none.", "caveats": ["By our own rule, a cell is partly crystallised if its cations' strongest Bragg peak is over half a perfect crystal's. Glassy ones have 0.15 to 0.4 of it, and some lie between.", "The hybrid's gaps of these glasses can miss those of real films by about 2 eV either way. Silica's is 9.9 eV against a measured 8.9 (Afanas'ev and Stesmans, 2000), and MgO's barriers on GaN are 2.3 eV for holes and 0.1 for electrons, against a measured 1.2 and 2.8 (Supardan and colleagues, 2019)."], "against_photoemission": "This very pair wasn't compared. In the check's TiO₂ on GaN, the insulator's conduction edge over the channel's valence edge is 0.53 eV above one group's measured value, and the barrier for holes is 0.34 eV above one group's measured value. This design may miss by another amount.", "quench_ps": 13.8, "partly_crystallised": false, "strongest_bragg_peak_of_the_cations": 0.205, "barriers_ev": {"electrons": 0.708, "holes": 0.791}, "r2scan_gap_at_one_k_point_ev": 2.397, "largest_force_left_ev_angstrom": 0.074, "structure_from_learned_potential": {"lattice_angstrom": [[9.567, 5.524, 0.0], [-9.567, 5.524, 0.0], [0.0, 0.0, 46.414]], "sites_fractional": [["Ga", 0.0014, 0.5011, 0.6038], ["Ga", 0.1678, 0.8322, 0.6051], ["Ga", 0.0027, 0.9988, 0.6048], ["Ga", 0.1701, 0.3348, 0.6036], ["Ga", 0.3333, 0.6662, 0.6027], ["Ga", 0.3336, 0.164, 0.6055], ["Ga", 0.5005, 0.5041, 0.6038], ["Ga", 0.6693, 0.8345, 0.6055], ["Ga", 0.5034, 0.0, 0.6039], ["Ga", 0.665, 0.3329, 0.604], ["Ga", 0.8338, 0.6691, 0.6039], ["Ga", 0.8358, 0.1691, 0.6025], ["N", 0.1671, 0.668, 0.5897], ["N", 0.3352, 0.9988, 0.5909], ["N", 0.1686, 0.1656, 0.5913], ["N", 0.3335, 0.5009, 0.5889], ["N", 0.5033, 0.8336, 0.591], ["N", 0.4972, 0.3337, 0.5912], ["N", 0.6681, 0.6697, 0.5901], ["N", 0.8368, 0.0006, 0.5908], ["N", 0.6683, 0.1686, 0.5897], ["N", 0.832, 0.5001, 0.5915], ["N", 0.0026, 0.8328, 0.5904], ["N", 0.0029, 0.3351, 0.5905], ["Ga", 0.1668, 0.6673, 0.5483], ["Ga", 0.3333, 0.9996, 0.5488], ["Ga", 0.1671, 0.1663, 0.5489], ["Ga", 0.3334, 0.5001, 0.5479], ["Ga", 0.5009, 0.8334, 0.5487], ["Ga", 0.499, 0.3332, 0.5489], ["Ga", 0.6667, 0.6673, 0.5485], ["Ga", 0.8338, 0.9995, 0.5487], ["Ga", 0.6666, 0.1669, 0.5481], ["Ga", 0.8331, 0.5001, 0.5488], ["Ga", 0.0007, 0.8333, 0.5486], ["Ga", 0.0009, 0.3339, 0.5484], ["N", 0.0, 0.5, 0.5348], ["N", 0.1667, 0.8333, 0.5348], ["N", 0.0, 0.0, 0.5348], ["N", 0.1667, 0.3333, 0.5348], ["N", 0.3333, 0.6667, 0.5348], ["N", 0.3333, 0.1667, 0.5348], ["N", 0.5, 0.5, 0.5348], ["N", 0.6667, 0.8333, 0.5348], ["N", 0.5, 0.0, 0.5348], ["N", 0.6667, 0.3333, 0.5348], ["N", 0.8333, 0.6667, 0.5348], ["N", 0.8333, 0.1667, 0.5348], ["Ga", 0.0, 0.5, 0.4926], ["Ga", 0.1667, 0.8333, 0.4926], ["Ga", 0.0, 0.0, 0.4926], ["Ga", 0.1667, 0.3333, 0.4926], ["Ga", 0.3333, 0.6667, 0.4926], ["Ga", 0.3333, 0.1667, 0.4926], ["Ga", 0.5, 0.5, 0.4926], ["Ga", 0.6667, 0.8333, 0.4926], ["Ga", 0.5, 0.0, 0.4926], ["Ga", 0.6667, 0.3333, 0.4926], ["Ga", 0.8333, 0.6667, 0.4926], ["Ga", 0.8333, 0.1667, 0.4926], ["N", 0.1667, 0.6667, 0.4788], ["N", 0.3333, 1.0, 0.4788], ["N", 0.1667, 0.1667, 0.4788], ["N", 0.3333, 0.5, 0.4788], ["N", 0.5, 0.8333, 0.4788], ["N", 0.5, 0.3333, 0.4788], ["N", 0.6667, 0.6667, 0.4788], ["N", 0.8333, 1.0, 0.4788], ["N", 0.6667, 0.1667, 0.4788], ["N", 0.8333, 0.5, 0.4788], ["N", 0.0, 0.8333, 0.4788], ["N", 1.0, 0.3333, 0.4788], ["Ga", 0.1667, 0.6667, 0.4366], ["Ga", 0.3333, 1.0, 0.4366], ["Ga", 0.1667, 0.1667, 0.4366], ["Ga", 0.3333, 0.5, 0.4366], ["Ga", 0.5, 0.8333, 0.4366], ["Ga", 0.5, 0.3333, 0.4366], ["Ga", 0.6667, 0.6667, 0.4366], ["Ga", 0.8333, 1.0, 0.4366], ["Ga", 0.6667, 0.1667, 0.4366], ["Ga", 0.8333, 0.5, 0.4366], ["Ga", 0.0, 0.8333, 0.4366], ["Ga", 1.0, 0.3333, 0.4366], ["N", 0.0, 0.5, 0.4228], ["N", 0.1667, 0.8333, 0.4228], ["N", 0.0, 0.0, 0.4228], ["N", 0.1667, 0.3333, 0.4228], ["N", 0.3333, 0.6667, 0.4228], ["N", 0.3333, 0.1667, 0.4228], ["N", 0.5, 0.5, 0.4228], ["N", 0.6667, 0.8333, 0.4228], ["N", 0.5, 0.0, 0.4228], ["N", 0.6667, 0.3333, 0.4228], ["N", 0.8333, 0.6667, 0.4228], ["N", 0.8333, 0.1667, 0.4228], ["Ga", 0.0, 0.5, 0.3807], ["Ga", 0.1667, 0.8333, 0.3807], ["Ga", 0.0, 0.0, 0.3807], ["Ga", 0.1667, 0.3333, 0.3807], ["Ga", 0.3333, 0.6667, 0.3807], ["Ga", 0.3333, 0.1667, 0.3807], ["Ga", 0.5, 0.5, 0.3807], ["Ga", 0.6667, 0.8333, 0.3807], ["Ga", 0.5, 0.0, 0.3807], ["Ga", 0.6667, 0.3333, 0.3807], ["Ga", 0.8333, 0.6667, 0.3807], ["Ga", 0.8333, 0.1667, 0.3807], ["N", 0.1667, 0.6667, 0.3669], ["N", 0.3333, 1.0, 0.3669], ["N", 0.1667, 0.1667, 0.3669], ["N", 0.3333, 0.5, 0.3669], ["N", 0.5, 0.8333, 0.3669], ["N", 0.5, 0.3333, 0.3669], ["N", 0.6667, 0.6667, 0.3669], ["N", 0.8333, 1.0, 0.3669], ["N", 0.6667, 0.1667, 0.3669], ["N", 0.8333, 0.5, 0.3669], ["N", 0.0, 0.8333, 0.3669], ["N", 1.0, 0.3333, 0.3669], ["H", 0.3333, 1.0, 0.3449], ["H", 0.1667, 0.1667, 0.3449], ["H", 0.3333, 0.5, 0.3449], ["H", 0.5, 0.8333, 0.3449], ["H", 0.6667, 0.6667, 0.3449], ["H", 0.6667, 0.1667, 0.3449], ["H", 0.8333, 0.5, 0.3449], ["H", 0.0, 0.8333, 0.3449], ["H", 1.0, 0.3333, 0.3449], ["Ga", 0.9987, 0.4984, 0.0009], ["Ga", 0.1627, 0.8336, 0.0021], ["Ga", 0.9963, 0.0005, 0.9991], ["Ga", 0.1664, 0.3352, 0.0016], ["Ga", 0.331, 0.6653, 0.9992], ["Ga", 0.3312, 0.1679, 0.0019], ["Ga", 0.503, 0.5027, 0.9986], ["Ga", 0.6648, 0.8398, 0.9997], ["Ga", 0.4937, 0.9965, 0.9992], ["Ga", 0.6654, 0.3328, 0.0006], ["Ga", 0.8332, 0.6671, 0.0009], ["Ga", 0.8343, 0.1689, 0.0006], ["N", 0.1654, 0.6667, 0.0138], ["N", 0.3308, 0.9992, 0.0146], ["N", 0.1628, 0.1657, 0.0139], ["N", 0.3373, 0.5025, 0.0134], ["N", 0.4947, 0.8321, 0.0138], ["N", 0.4986, 0.3347, 0.014], ["N", 0.6678, 0.6728, 0.0129], ["N", 0.8322, 0.0022, 0.0141], ["N", 0.6621, 0.1633, 0.0128], ["N", 0.8328, 0.4995, 0.0146], ["N", 0.9969, 0.8351, 0.0143], ["N", 0.999, 0.3352, 0.0154], ["Ga", 0.1669, 0.6664, 0.056], ["Ga", 0.3337, 0.9998, 0.0563], ["Ga", 0.1656, 0.1661, 0.056], ["Ga", 0.3347, 0.5008, 0.0556], ["Ga", 0.4992, 0.8332, 0.0557], ["Ga", 0.5001, 0.3341, 0.0559], ["Ga", 0.6667, 0.6678, 0.0554], ["Ga", 0.8334, 0.0002, 0.0558], ["Ga", 0.666, 0.1659, 0.0554], ["Ga", 0.8336, 0.4999, 0.0562], ["Ga", 0.9994, 0.8339, 0.0561], ["Ga", 0.9997, 0.3336, 0.0565], ["N", 0.0, 0.5, 0.0697], ["N", 0.1667, 0.8333, 0.0697], ["N", 0.0, 0.0, 0.0697], ["N", 0.1667, 0.3333, 0.0697], ["N", 0.3333, 0.6667, 0.0697], ["N", 0.3333, 0.1667, 0.0697], ["N", 0.5, 0.5, 0.0697], ["N", 0.6667, 0.8333, 0.0697], ["N", 0.5, 0.0, 0.0697], ["N", 0.6667, 0.3333, 0.0697], ["N", 0.8333, 0.6667, 0.0697], ["N", 0.8333, 0.1667, 0.0697], ["Ga", 0.0, 0.5, 0.1119], ["Ga", 0.1667, 0.8333, 0.1119], ["Ga", 0.0, 0.0, 0.1119], ["Ga", 0.1667, 0.3333, 0.1119], ["Ga", 0.3333, 0.6667, 0.1119], ["Ga", 0.3333, 0.1667, 0.1119], ["Ga", 0.5, 0.5, 0.1119], ["Ga", 0.6667, 0.8333, 0.1119], ["Ga", 0.5, 0.0, 0.1119], ["Ga", 0.6667, 0.3333, 0.1119], ["Ga", 0.8333, 0.6667, 0.1119], ["Ga", 0.8333, 0.1667, 0.1119], ["N", 0.1667, 0.6667, 0.1257], ["N", 0.3333, 1.0, 0.1257], ["N", 0.1667, 0.1667, 0.1257], ["N", 0.3333, 0.5, 0.1257], ["N", 0.5, 0.8333, 0.1257], ["N", 0.5, 0.3333, 0.1257], ["N", 0.6667, 0.6667, 0.1257], ["N", 0.8333, 1.0, 0.1257], ["N", 0.6667, 0.1667, 0.1257], ["N", 0.8333, 0.5, 0.1257], ["N", 0.0, 0.8333, 0.1257], ["N", 1.0, 0.3333, 0.1257], ["Ga", 0.1667, 0.6667, 0.1679], ["Ga", 0.3333, 1.0, 0.1679], ["Ga", 0.1667, 0.1667, 0.1679], ["Ga", 0.3333, 0.5, 0.1679], ["Ga", 0.5, 0.8333, 0.1679], ["Ga", 0.5, 0.3333, 0.1679], ["Ga", 0.6667, 0.6667, 0.1679], ["Ga", 0.8333, 1.0, 0.1679], ["Ga", 0.6667, 0.1667, 0.1679], ["Ga", 0.8333, 0.5, 0.1679], ["Ga", 0.0, 0.8333, 0.1679], ["Ga", 1.0, 0.3333, 0.1679], ["N", 0.0, 0.5, 0.1817], ["N", 0.1667, 0.8333, 0.1817], ["N", 0.0, 0.0, 0.1817], ["N", 0.1667, 0.3333, 0.1817], ["N", 0.3333, 0.6667, 0.1817], ["N", 0.3333, 0.1667, 0.1817], ["N", 0.5, 0.5, 0.1817], ["N", 0.6667, 0.8333, 0.1817], ["N", 0.5, 0.0, 0.1817], ["N", 0.6667, 0.3333, 0.1817], ["N", 0.8333, 0.6667, 0.1817], ["N", 0.8333, 0.1667, 0.1817], ["Ga", 0.0, 0.5, 0.2238], ["Ga", 0.1667, 0.8333, 0.2238], ["Ga", 0.0, 0.0, 0.2238], ["Ga", 0.1667, 0.3333, 0.2238], ["Ga", 0.3333, 0.6667, 0.2238], ["Ga", 0.3333, 0.1667, 0.2238], ["Ga", 0.5, 0.5, 0.2238], ["Ga", 0.6667, 0.8333, 0.2238], ["Ga", 0.5, 0.0, 0.2238], ["Ga", 0.6667, 0.3333, 0.2238], ["Ga", 0.8333, 0.6667, 0.2238], ["Ga", 0.8333, 0.1667, 0.2238], ["N", 0.1667, 0.6667, 0.2376], ["N", 0.3333, 1.0, 0.2376], ["N", 0.1667, 0.1667, 0.2376], ["N", 0.3333, 0.5, 0.2376], ["N", 0.5, 0.8333, 0.2376], ["N", 0.5, 0.3333, 0.2376], ["N", 0.6667, 0.6667, 0.2376], ["N", 0.8333, 1.0, 0.2376], ["N", 0.6667, 0.1667, 0.2376], ["N", 0.8333, 0.5, 0.2376], ["N", 0.0, 0.8333, 0.2376], ["N", 1.0, 0.3333, 0.2376], ["H", 0.3333, 1.0, 0.2596], ["H", 0.1667, 0.1667, 0.2596], ["H", 0.3333, 0.5, 0.2596], ["H", 0.5, 0.8333, 0.2596], ["H", 0.6667, 0.6667, 0.2596], ["H", 0.6667, 0.1667, 0.2596], ["H", 0.8333, 0.5, 0.2596], ["H", 0.0, 0.8333, 0.2596], ["H", 1.0, 0.3333, 0.2596], ["O", 0.1193, 0.0366, 0.843], ["Ti", 0.1337, 0.3277, 0.8815], ["O", 0.6869, 0.8089, 0.7652], ["O", 0.6626, 0.2578, 0.7479], ["O", 0.5521, 0.9412, 0.7295], ["O", 0.8726, 0.044, 0.7994], ["O", 0.1845, 0.8707, 0.8639], ["O", 0.3251, 0.6667, 0.9594], ["O", 0.7675, 0.019, 0.9113], ["O", 0.0238, 0.1979, 0.9146], ["O", 0.4577, 0.2003, 0.7007], ["O", 0.5679, 0.3048, 0.8055], ["Ti", 0.0096, 0.6585, 0.9425], ["Ti", 0.9487, 0.0005, 0.923], ["O", 0.2411, 0.2498, 0.8807], ["O", 0.9119, 0.6158, 0.9098], ["O", 0.5945, 0.3936, 0.9076], ["O", 0.4739, 0.8098, 0.908], ["Nb", 0.5823, 0.1739, 0.8294], ["Ti", 0.8834, 0.3904, 0.7382], ["O", 0.6899, 0.2539, 0.8674], ["Ti", 0.3215, 0.2701, 0.7136], ["O", 0.2019, 0.9806, 0.7959], ["Ti", 0.3076, 0.9035, 0.7865], ["O", 0.3686, 0.7291, 0.8481], ["O", 0.401, 0.2878, 0.7502], ["Ti", 0.1075, 0.806, 0.7197], ["Ti", 0.0462, 0.6991, 0.8786], ["Nb", 0.8325, 0.8267, 0.6696], ["O", 0.3987, 0.0359, 0.7554], ["O", 0.1486, 0.7384, 0.8089], ["O", 0.2238, 0.5468, 0.6883], ["Ti", 0.2377, 0.4928, 0.7241], ["O", 0.1734, 0.7211, 0.9145], ["O", 0.2029, 0.3506, 0.6425], ["O", 0.3975, 0.6221, 0.74], ["O", 0.9346, 0.2145, 0.8612], ["O", 0.6037, 0.7053, 0.8655], ["O", 0.442, 0.0091, 0.8154], ["Ti", 0.5645, 0.3437, 0.7673], ["O", 0.9014, 0.241, 0.7242], ["O", 0.2051, 0.478, 0.9087], ["O", 0.9997, 0.8592, 0.6903], ["O", 0.015, 0.523, 0.6431], ["Nb", 0.5284, 0.0994, 0.7267], ["O", 0.1083, 0.9978, 0.9082], ["O", 0.4929, 0.5411, 0.6418], ["O", 0.1705, 0.8222, 0.6454], ["O", 0.64, 0.9928, 0.8544], ["O", 0.9014, 0.4761, 0.7735], ["Ti", 0.0091, 0.3243, 0.942], ["Ti", 0.7172, 0.0426, 0.6652], ["O", 0.0106, 0.5076, 0.9596], ["Ti", 0.7966, 0.7826, 0.8697], ["O", 0.9338, 0.7538, 0.7417], ["O", 0.9241, 0.8226, 0.8011], ["Ti", 0.8211, 0.0793, 0.8343], ["Ti", 0.6748, 0.4912, 0.9418], ["O", 0.9206, 0.7262, 0.8554], ["O", 0.6483, 0.8886, 0.9622], ["O", 0.0615, 0.5729, 0.8583], ["Ti", 0.3349, 0.4987, 0.6604], ["Ti", 0.2951, 0.6569, 0.9225], ["O", 0.3131, 0.6528, 0.6423], ["Ti", 0.8002, 0.1956, 0.8918], ["O", 0.8487, 0.6463, 0.9613], ["Ti", 0.6087, 0.9636, 0.933], ["O", 0.6365, 0.1276, 0.6889], ["Ti", 0.7771, 0.6162, 0.7279], ["Ti", 0.1645, 0.9914, 0.6695], ["O", 0.2546, 0.9449, 0.6989], ["Ti", 0.519, 0.7948, 0.7547], ["Ti", 0.1546, 0.653, 0.6624], ["O", 0.8219, 0.4837, 0.716], ["O", 0.1623, 0.1328, 0.6939], ["O", 0.8192, 0.7002, 0.6426], ["O", 0.1684, 0.5243, 0.7969], ["O", 0.6561, 0.5229, 0.7576], ["O", 0.4336, 0.1711, 0.8603], ["O", 0.6303, 0.1368, 0.9155], ["O", 0.1712, 0.3013, 0.7299], ["O", 0.7415, 0.1817, 0.8153], ["Ti", 0.5139, 0.1624, 0.6626], ["O", 0.9657, 0.9855, 0.9601], ["O", 0.5488, 0.5181, 0.96], ["Ti", 0.5483, 0.2242, 0.8948], ["O", 0.6986, 0.8732, 0.6458], ["O", 0.3329, 0.122, 0.6458], ["O", 0.3173, 0.1402, 0.9627], ["O", 0.3692, 0.0695, 0.9082], ["O", 0.2025, 0.437, 0.8497], ["O", 0.9084, 0.3505, 0.9089], ["Ti", 0.5272, 0.8138, 0.8677], ["Ti", 0.0768, 0.8697, 0.8231], ["O", 0.0158, 0.9796, 0.6443], ["O", 0.1544, 0.3522, 0.9633], ["O", 0.5331, 0.0176, 0.6435], ["O", 0.8309, 0.1718, 0.6423], ["O", 0.1465, 0.8348, 0.9614], ["O", 0.832, 0.823, 0.9071], ["O", 0.0877, 0.5022, 0.7405], ["O", 0.1846, 0.7739, 0.7537], ["O", 0.7252, 0.7, 0.6989], ["O", 0.4242, 0.8144, 0.7822], ["Nb", 0.2316, 0.0714, 0.875], ["O", 0.0794, 0.668, 0.6972], ["Ti", 0.9911, 0.1415, 0.7167], ["Ti", 0.3043, 0.9988, 0.944], ["Ti", 0.2015, 0.5858, 0.8346], ["O", 0.9645, 0.0259, 0.7445], ["O", 0.6274, 0.3096, 0.6432], ["O", 0.4566, 0.9826, 0.9586], ["O", 0.6727, 0.3556, 0.9616], ["Ti", 0.8677, 0.9126, 0.7761], ["O", 0.8468, 0.0152, 0.6885], ["Ti", 0.0879, 0.602, 0.7766], ["O", 0.8586, 0.2015, 0.9617], ["O", 0.3793, 0.4327, 0.6963], ["O", 0.8461, 0.9404, 0.8521]]}, "structure_after_r2scan": {"lattice_angstrom": [[9.567, 5.524, 0.0], [-9.567, 5.524, 0.0], [0.0, 0.0, 46.414]], "sites_fractional": [["Ga", 0.0023, 0.5007, 0.6039], ["Ga", 0.1703, 0.8321, 0.6054], ["Ga", 0.004, 0.9988, 0.6036], ["Ga", 0.1715, 0.3345, 0.6039], ["Ga", 0.335, 0.6661, 0.6031], ["Ga", 0.3357, 0.1633, 0.6052], ["Ga", 0.5014, 0.5039, 0.604], ["Ga", 0.6699, 0.8331, 0.606], ["Ga", 0.5048, 0.9997, 0.6037], ["Ga", 0.6666, 0.3328, 0.6043], ["Ga", 0.835, 0.6693, 0.6038], ["Ga", 0.8359, 0.1682, 0.6036], ["N", 0.1684, 0.6676, 0.59], ["N", 0.3365, 0.9979, 0.5907], ["N", 0.1707, 0.166, 0.5911], ["N", 0.3343, 0.5007, 0.5891], ["N", 0.5047, 0.8329, 0.5911], ["N", 0.4989, 0.3336, 0.5914], ["N", 0.6693, 0.6695, 0.5903], ["N", 0.8371, 0.0003, 0.5912], ["N", 0.6701, 0.1688, 0.5898], ["N", 0.8336, 0.5004, 0.5915], ["N", 0.0048, 0.8327, 0.5904], ["N", 0.0031, 0.334, 0.591], ["Ga", 0.1671, 0.6674, 0.5484], ["Ga", 0.3334, 0.9994, 0.5488], ["Ga", 0.1676, 0.1668, 0.5488], ["Ga", 0.3335, 0.5002, 0.548], ["Ga", 0.501, 0.8332, 0.5488], ["Ga", 0.4993, 0.3333, 0.549], ["Ga", 0.6668, 0.6675, 0.5486], ["Ga", 0.8335, 0.9996, 0.5489], ["Ga", 0.667, 0.167, 0.5483], ["Ga", 0.8332, 0.5001, 0.5489], ["Ga", 0.0011, 0.8331, 0.5486], ["Ga", 0.0007, 0.3336, 0.5487], ["N", 0.0, 0.5, 0.5348], ["N", 0.1667, 0.8333, 0.5348], ["N", 0.0, 0.0, 0.5348], ["N", 0.1667, 0.3333, 0.5348], ["N", 0.3333, 0.6667, 0.5348], ["N", 0.3333, 0.1667, 0.5348], ["N", 0.5, 0.5, 0.5348], ["N", 0.6667, 0.8333, 0.5348], ["N", 0.5, 0.0, 0.5348], ["N", 0.6667, 0.3333, 0.5348], ["N", 0.8333, 0.6667, 0.5348], ["N", 0.8333, 0.1667, 0.5348], ["Ga", 0.0, 0.5, 0.4926], ["Ga", 0.1667, 0.8333, 0.4926], ["Ga", 0.0, 0.0, 0.4926], ["Ga", 0.1667, 0.3333, 0.4926], ["Ga", 0.3333, 0.6667, 0.4926], ["Ga", 0.3333, 0.1667, 0.4926], ["Ga", 0.5, 0.5, 0.4926], ["Ga", 0.6667, 0.8333, 0.4926], ["Ga", 0.5, 0.0, 0.4926], ["Ga", 0.6667, 0.3333, 0.4926], ["Ga", 0.8333, 0.6667, 0.4926], ["Ga", 0.8333, 0.1667, 0.4926], ["N", 0.1667, 0.6667, 0.4788], ["N", 0.3333, 1.0, 0.4788], ["N", 0.1667, 0.1667, 0.4788], ["N", 0.3333, 0.5, 0.4788], ["N", 0.5, 0.8333, 0.4788], ["N", 0.5, 0.3333, 0.4788], ["N", 0.6667, 0.6667, 0.4788], ["N", 0.8333, 1.0, 0.4788], ["N", 0.6667, 0.1667, 0.4788], ["N", 0.8333, 0.5, 0.4788], ["N", 0.0, 0.8333, 0.4788], ["N", 1.0, 0.3333, 0.4788], ["Ga", 0.1667, 0.6667, 0.4366], ["Ga", 0.3333, 1.0, 0.4366], ["Ga", 0.1667, 0.1667, 0.4366], ["Ga", 0.3333, 0.5, 0.4366], ["Ga", 0.5, 0.8333, 0.4366], ["Ga", 0.5, 0.3333, 0.4366], ["Ga", 0.6667, 0.6667, 0.4366], ["Ga", 0.8333, 1.0, 0.4366], ["Ga", 0.6667, 0.1667, 0.4366], ["Ga", 0.8333, 0.5, 0.4366], ["Ga", 0.0, 0.8333, 0.4366], ["Ga", 1.0, 0.3333, 0.4366], ["N", 0.0, 0.5, 0.4228], ["N", 0.1667, 0.8333, 0.4228], ["N", 0.0, 0.0, 0.4228], ["N", 0.1667, 0.3333, 0.4228], ["N", 0.3333, 0.6667, 0.4228], ["N", 0.3333, 0.1667, 0.4228], ["N", 0.5, 0.5, 0.4228], ["N", 0.6667, 0.8333, 0.4228], ["N", 0.5, 0.0, 0.4228], ["N", 0.6667, 0.3333, 0.4228], ["N", 0.8333, 0.6667, 0.4228], ["N", 0.8333, 0.1667, 0.4228], ["Ga", 0.0, 0.5, 0.3807], ["Ga", 0.1667, 0.8333, 0.3807], ["Ga", 0.0, 0.0, 0.3807], ["Ga", 0.1667, 0.3333, 0.3807], ["Ga", 0.3333, 0.6667, 0.3807], ["Ga", 0.3333, 0.1667, 0.3807], ["Ga", 0.5, 0.5, 0.3807], ["Ga", 0.6667, 0.8333, 0.3807], ["Ga", 0.5, 0.0, 0.3807], ["Ga", 0.6667, 0.3333, 0.3807], ["Ga", 0.8333, 0.6667, 0.3807], ["Ga", 0.8333, 0.1667, 0.3807], ["N", 0.1667, 0.6667, 0.3669], ["N", 0.3333, 1.0, 0.3669], ["N", 0.1667, 0.1667, 0.3669], ["N", 0.3333, 0.5, 0.3669], ["N", 0.5, 0.8333, 0.3669], ["N", 0.5, 0.3333, 0.3669], ["N", 0.6667, 0.6667, 0.3669], ["N", 0.8333, 1.0, 0.3669], ["N", 0.6667, 0.1667, 0.3669], ["N", 0.8333, 0.5, 0.3669], ["N", 0.0, 0.8333, 0.3669], ["N", 1.0, 0.3333, 0.3669], ["H", 0.3333, 1.0, 0.3449], ["H", 0.1667, 0.1667, 0.3449], ["H", 0.3333, 0.5, 0.3449], ["H", 0.5, 0.8333, 0.3449], ["H", 0.6667, 0.6667, 0.3449], ["H", 0.6667, 0.1667, 0.3449], ["H", 0.8333, 0.5, 0.3449], ["H", 0.0, 0.8333, 0.3449], ["H", 1.0, 0.3333, 0.3449], ["Ga", 0.9974, 0.497, 0.0008], ["Ga", 0.1614, 0.832, 0.002], ["Ga", 0.9945, 0.9989, 0.9987], ["Ga", 0.1654, 0.3342, 0.0013], ["Ga", 0.3299, 0.6643, 0.9988], ["Ga", 0.3302, 0.1666, 0.0018], ["Ga", 0.5029, 0.5016, 0.9985], ["Ga", 0.6639, 0.838, 0.9994], ["Ga", 0.4939, 0.9957, 0.9998], ["Ga", 0.6651, 0.3327, 0.0005], ["Ga", 0.8323, 0.6661, 0.001], ["Ga", 0.8334, 0.168, 0.0007], ["N", 0.1646, 0.6656, 0.0137], ["N", 0.3301, 0.998, 0.0146], ["N", 0.1617, 0.1644, 0.0137], ["N", 0.3366, 0.5016, 0.013], ["N", 0.4941, 0.8306, 0.0137], ["N", 0.4981, 0.3337, 0.0138], ["N", 0.6671, 0.6716, 0.0129], ["N", 0.831, 0.0007, 0.014], ["N", 0.6619, 0.1633, 0.013], ["N", 0.8322, 0.4988, 0.0147], ["N", 0.9966, 0.8346, 0.0142], ["N", 0.9985, 0.3344, 0.0153], ["Ga", 0.1668, 0.6662, 0.0558], ["Ga", 0.3334, 0.9997, 0.0563], ["Ga", 0.1653, 0.1659, 0.0558], ["Ga", 0.3345, 0.5007, 0.0554], ["Ga", 0.4991, 0.8328, 0.0556], ["Ga", 0.5001, 0.334, 0.0558], ["Ga", 0.6666, 0.6677, 0.0554], ["Ga", 0.8332, 1.0, 0.0557], ["Ga", 0.666, 0.1661, 0.0555], ["Ga", 0.8335, 0.4998, 0.0562], ["Ga", 0.9993, 0.8339, 0.056], ["Ga", 0.9997, 0.3336, 0.0565], ["N", 0.0, 0.5, 0.0697], ["N", 0.1667, 0.8333, 0.0697], ["N", 0.0, 0.0, 0.0697], ["N", 0.1667, 0.3333, 0.0697], ["N", 0.3333, 0.6667, 0.0697], ["N", 0.3333, 0.1667, 0.0697], ["N", 0.5, 0.5, 0.0697], ["N", 0.6667, 0.8333, 0.0697], ["N", 0.5, 0.0, 0.0697], ["N", 0.6667, 0.3333, 0.0697], ["N", 0.8333, 0.6667, 0.0697], ["N", 0.8333, 0.1667, 0.0697], ["Ga", 0.0, 0.5, 0.1119], ["Ga", 0.1667, 0.8333, 0.1119], ["Ga", 0.0, 0.0, 0.1119], ["Ga", 0.1667, 0.3333, 0.1119], ["Ga", 0.3333, 0.6667, 0.1119], ["Ga", 0.3333, 0.1667, 0.1119], ["Ga", 0.5, 0.5, 0.1119], ["Ga", 0.6667, 0.8333, 0.1119], ["Ga", 0.5, 0.0, 0.1119], ["Ga", 0.6667, 0.3333, 0.1119], ["Ga", 0.8333, 0.6667, 0.1119], ["Ga", 0.8333, 0.1667, 0.1119], ["N", 0.1667, 0.6667, 0.1257], ["N", 0.3333, 1.0, 0.1257], ["N", 0.1667, 0.1667, 0.1257], ["N", 0.3333, 0.5, 0.1257], ["N", 0.5, 0.8333, 0.1257], ["N", 0.5, 0.3333, 0.1257], ["N", 0.6667, 0.6667, 0.1257], ["N", 0.8333, 1.0, 0.1257], ["N", 0.6667, 0.1667, 0.1257], ["N", 0.8333, 0.5, 0.1257], ["N", 0.0, 0.8333, 0.1257], ["N", 1.0, 0.3333, 0.1257], ["Ga", 0.1667, 0.6667, 0.1679], ["Ga", 0.3333, 1.0, 0.1679], ["Ga", 0.1667, 0.1667, 0.1679], ["Ga", 0.3333, 0.5, 0.1679], ["Ga", 0.5, 0.8333, 0.1679], ["Ga", 0.5, 0.3333, 0.1679], ["Ga", 0.6667, 0.6667, 0.1679], ["Ga", 0.8333, 1.0, 0.1679], ["Ga", 0.6667, 0.1667, 0.1679], ["Ga", 0.8333, 0.5, 0.1679], ["Ga", 0.0, 0.8333, 0.1679], ["Ga", 1.0, 0.3333, 0.1679], ["N", 0.0, 0.5, 0.1817], ["N", 0.1667, 0.8333, 0.1817], ["N", 0.0, 0.0, 0.1817], ["N", 0.1667, 0.3333, 0.1817], ["N", 0.3333, 0.6667, 0.1817], ["N", 0.3333, 0.1667, 0.1817], ["N", 0.5, 0.5, 0.1817], ["N", 0.6667, 0.8333, 0.1817], ["N", 0.5, 0.0, 0.1817], ["N", 0.6667, 0.3333, 0.1817], ["N", 0.8333, 0.6667, 0.1817], ["N", 0.8333, 0.1667, 0.1817], ["Ga", 0.0, 0.5, 0.2238], ["Ga", 0.1667, 0.8333, 0.2238], ["Ga", 0.0, 0.0, 0.2238], ["Ga", 0.1667, 0.3333, 0.2238], ["Ga", 0.3333, 0.6667, 0.2238], ["Ga", 0.3333, 0.1667, 0.2238], ["Ga", 0.5, 0.5, 0.2238], ["Ga", 0.6667, 0.8333, 0.2238], ["Ga", 0.5, 0.0, 0.2238], ["Ga", 0.6667, 0.3333, 0.2238], ["Ga", 0.8333, 0.6667, 0.2238], ["Ga", 0.8333, 0.1667, 0.2238], ["N", 0.1667, 0.6667, 0.2376], ["N", 0.3333, 1.0, 0.2376], ["N", 0.1667, 0.1667, 0.2376], ["N", 0.3333, 0.5, 0.2376], ["N", 0.5, 0.8333, 0.2376], ["N", 0.5, 0.3333, 0.2376], ["N", 0.6667, 0.6667, 0.2376], ["N", 0.8333, 1.0, 0.2376], ["N", 0.6667, 0.1667, 0.2376], ["N", 0.8333, 0.5, 0.2376], ["N", 0.0, 0.8333, 0.2376], ["N", 1.0, 0.3333, 0.2376], ["H", 0.3333, 1.0, 0.2596], ["H", 0.1667, 0.1667, 0.2596], ["H", 0.3333, 0.5, 0.2596], ["H", 0.5, 0.8333, 0.2596], ["H", 0.6667, 0.6667, 0.2596], ["H", 0.6667, 0.1667, 0.2596], ["H", 0.8333, 0.5, 0.2596], ["H", 0.0, 0.8333, 0.2596], ["H", 1.0, 0.3333, 0.2596], ["O", 0.1032, 0.0183, 0.8411], ["Ti", 0.1179, 0.3139, 0.8808], ["O", 0.6704, 0.7967, 0.7648], ["O", 0.6356, 0.231, 0.7441], ["O", 0.5082, 0.8978, 0.7276], ["O", 0.8578, 0.0298, 0.8003], ["O", 0.1672, 0.8536, 0.8636], ["O", 0.3175, 0.6609, 0.9589], ["O", 0.7577, 0.0129, 0.9113], ["O", 0.0158, 0.1876, 0.9149], ["O", 0.455, 0.2028, 0.6982], ["O", 0.5532, 0.2827, 0.804], ["Ti", 0.0042, 0.652, 0.9426], ["Ti", 0.9316, 0.988, 0.9227], ["O", 0.2226, 0.2333, 0.8788], ["O", 0.8987, 0.6041, 0.9106], ["O", 0.5838, 0.3827, 0.908], ["O", 0.463, 0.7972, 0.9077], ["Nb", 0.5653, 0.1588, 0.8298], ["Ti", 0.848, 0.3534, 0.7384], ["O", 0.6749, 0.2437, 0.8674], ["Ti", 0.3229, 0.2624, 0.7118], ["O", 0.1827, 0.9531, 0.7949], ["Ti", 0.2989, 0.8833, 0.7889], ["O", 0.3458, 0.7108, 0.8489], ["O", 0.383, 0.2631, 0.749], ["Ti", 0.1086, 0.795, 0.7219], ["Ti", 0.0284, 0.6829, 0.8785], ["Nb", 0.8332, 0.8202, 0.6711], ["O", 0.4011, 0.0244, 0.7606], ["O", 0.1279, 0.7129, 0.8094], ["O", 0.2205, 0.5415, 0.6882], ["Ti", 0.2155, 0.475, 0.7243], ["O", 0.1614, 0.708, 0.9139], ["O", 0.2016, 0.3485, 0.6429], ["O", 0.3717, 0.5919, 0.7432], ["O", 0.9185, 0.2012, 0.8619], ["O", 0.5868, 0.6902, 0.8647], ["O", 0.4221, 0.987, 0.8188], ["Ti", 0.55, 0.3142, 0.7649], ["O", 0.8814, 0.2078, 0.7272], ["O", 0.1927, 0.4656, 0.9085], ["O", 0.0075, 0.8556, 0.6898], ["O", 0.0176, 0.5225, 0.6432], ["Nb", 0.4718, 0.0464, 0.724], ["O", 0.0814, 0.982, 0.9049], ["O", 0.4928, 0.5395, 0.6419], ["O", 0.1744, 0.8243, 0.6461], ["O", 0.6236, 0.9774, 0.8551], ["O", 0.8744, 0.4477, 0.7724], ["Ti", 0.0039, 0.3147, 0.9417], ["Ti", 0.7094, 0.0328, 0.6656], ["O", 0.0062, 0.5026, 0.9598], ["Ti", 0.779, 0.7677, 0.8707], ["O", 0.9303, 0.724, 0.7407], ["O", 0.9029, 0.8022, 0.8004], ["Ti", 0.8052, 0.0647, 0.8352], ["Ti", 0.6743, 0.4884, 0.9412], ["O", 0.9017, 0.7103, 0.8561], ["O", 0.6421, 0.8757, 0.9614], ["O", 0.0401, 0.5535, 0.8586], ["Ti", 0.3351, 0.495, 0.661], ["Ti", 0.2837, 0.6448, 0.922], ["O", 0.3164, 0.6541, 0.6427], ["Ti", 0.7847, 0.1876, 0.8921], ["O", 0.848, 0.6445, 0.9617], ["Ti", 0.5977, 0.9498, 0.9328], ["O", 0.6198, 0.1054, 0.6903], ["Ti", 0.7725, 0.5888, 0.7261], ["Ti", 0.1589, 0.989, 0.6664], ["O", 0.2834, 0.9439, 0.7064], ["Ti", 0.4957, 0.7685, 0.7556], ["Ti", 0.1582, 0.6498, 0.6626], ["O", 0.8157, 0.4586, 0.713], ["O", 0.1668, 0.1189, 0.693], ["O", 0.8266, 0.7032, 0.6424], ["O", 0.1404, 0.4981, 0.7965], ["O", 0.6453, 0.4956, 0.7542], ["O", 0.4185, 0.1585, 0.8605], ["O", 0.6127, 0.1228, 0.9151], ["O", 0.1571, 0.2854, 0.7272], ["O", 0.7242, 0.1637, 0.816], ["Ti", 0.5179, 0.163, 0.6626], ["O", 0.9609, 0.9787, 0.9597], ["O", 0.5501, 0.5156, 0.9599], ["Ti", 0.5318, 0.2129, 0.8948], ["O", 0.6962, 0.866, 0.6464], ["O", 0.3357, 0.1189, 0.645], ["O", 0.3177, 0.1367, 0.9627], ["O", 0.3487, 0.0572, 0.9084], ["O", 0.1827, 0.4219, 0.8489], ["O", 0.8983, 0.3402, 0.9093], ["Ti", 0.5093, 0.7975, 0.8671], ["Ti", 0.0569, 0.8485, 0.8223], ["O", 0.024, 0.9853, 0.6434], ["O", 0.1503, 0.3464, 0.963], ["O", 0.5332, 0.0142, 0.6431], ["O", 0.8261, 0.1653, 0.6435], ["O", 0.1469, 0.8306, 0.9613], ["O", 0.8075, 0.8053, 0.9084], ["O", 0.0628, 0.4766, 0.7399], ["O", 0.1793, 0.7519, 0.7546], ["O", 0.7277, 0.6881, 0.6986], ["O", 0.412, 0.7912, 0.7849], ["Nb", 0.2124, 0.054, 0.8737], ["O", 0.0853, 0.6674, 0.6976], ["Ti", 0.9794, 0.1232, 0.7182], ["Ti", 0.3063, 0.9935, 0.9451], ["Ti", 0.1793, 0.5707, 0.834], ["O", 0.9581, 0.0029, 0.7452], ["O", 0.6352, 0.3107, 0.6435], ["O", 0.4579, 0.9784, 0.9594], ["O", 0.675, 0.3549, 0.9613], ["Ti", 0.8501, 0.8988, 0.7767], ["O", 0.8441, 0.0021, 0.6884], ["Ti", 0.0638, 0.5758, 0.7757], ["O", 0.8538, 0.1944, 0.9618], ["O", 0.3785, 0.428, 0.6957], ["O", 0.8336, 0.9288, 0.8541]]}, "definitions": "The barrier for holes is the channel's valence edge less the insulator's, and that for electrons is the insulator's conduction edge less the channel's. By our own rule, the glass's valence edge passes over one filled level for every 20 anions, which in oxides usually puts it 0.2 to 0.7 eV under the highest, and with nitrogen can put it further. Its conduction edge passes over up to as many empty levels that are spread over fewer than ten atoms.", "run_times": ["r²SCAN and HSE06 on the channel's crystal (4 atoms): 11 s on 16 vCPUs (Intel Xeon).", "melt, quench and vibrations of the glass with PET-MAD, 6 runs (107 atoms): 1,034 to 2,140 s each on 4 vCPUs (AMD EPYC, Intel Xeon).", "r²SCAN relaxation of the glass in the DFT code, 6 runs (107 atoms): 153 to 2,472 s each on 16 vCPUs (AMD EPYC, Intel Xeon).", "levels of the glass in the DFT code, once with HSE06 and twice with dielectric-dependent PBE0, 6 runs (107 atoms): 268 to 558 s each on 16 vCPUs (AMD EPYC, Intel Xeon).", "melt and quench of the insulator on the channel with PET-MAD, 10 runs (287 atoms): 1,084 to 1,875 s each on 16 vCPUs (AMD EPYC).", "r²SCAN relaxation of the stack in the DFT code, 10 runs (377 atoms): 315 to 702 s each on 16 vCPUs (AMD EPYC, Intel Xeon)."]}